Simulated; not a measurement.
{"formula": "MgV2O6", "space_group": "C2/m", "property": "vacancy", "of": {"defect": "V vacancy", "charge": 0}, "method": {"name": "r²SCAN supercell, relaxed in a fixed cell", "program": "dft", "known_error": "In 25 pure metals the vacancy's energy was 0.3 eV from the measured one on average and up to 1.1 eV off, and five vacancies other than O's in compounds with a gap were 0.2 to 1.1 eV too low; no alloy or metallic compound was checked, and of magnetic compounds only two oxides, whose O vacancies were 0.3 and 0.9 eV too high."}, "notes": ["It is in a supercell of 108 atoms that repeats every 10.3 Å.", "In the compound the chemical potential of V is at most its element's, and wherever it is lower, the vacancy costs less by as much.", "Only the neutral defect was calculated, though in a crystal with a gap a charged one may cost less.", "The remaining notes are on the crystal's structure and ground state.", "A real form can lie above another if it is made at high pressure or temperature. DFT can also misrank two forms, as r²SCAN puts rutile above anatase, and hcp Co above bcc.", "In our tests on thirteen oxides of pentavalent V, the gap in r²SCAN was from 13% narrower than the measured one to 30% wider, and more often wider."], "caution": "The crystal's structure or ground state is in some doubt; see the notes after the results.", "structure": {"cell": {"a": 9.327, "b": 3.439, "c": 6.784, "beta": 111.58}, "sites": [["Mg", "2a", 0, 0, 0], ["V", "4i", 0.1952, 0, 0.6596], ["O", "4i", 0.0416, 0, 0.7267], ["O", "4i", 0.3085, 0, 0.4364], ["O", "4i", 0.3488, 0, 0.8853]], "relaxed_in": "r²SCAN", "starting_structure": "a measured one from the Crystallography Open Database"}, "values": {"formation_energy_with_its_atom_put_in_its_element_eV": 11.79, "the_same_with_no_atom_moved_eV": 16.86, "element_as": "bcc V (space group Im-3m)", "change_of_net_moment_muB": 1.0}, "ground_state": {"method": "r²SCAN", "program": "dft", "energy_above_hull_meV_per_atom": 13, "magnetic_order": "none"}, "notes_on_the_results": {"notes": ["Relaxing moves the nearest atoms: 4 O by 0.01 to 0.81 Å inwards. That counts only the distance from the site, and the whole move is up to 1.46 Å. The distances that shorten by 0.4 Å or more, to under 3.6 Å, are 1 O–O from 2.66 to 1.29 Å, 1 O–O from 2.70 to 1.41 Å, 1 O–V from 3.82 to 2.91 Å, 1 Mg–O from 4.34 to 3.11 Å, 1 O–V from 3.82 to 3.42 Å, 1 O–V from 4.54 to 3.52 Å and 4 more, which may include new bonds.", "The crystal's gap in r²SCAN is 3.00 eV, and the vacancy leaves 1.0 empty states in it, about 1.9 eV above the valence band. Its filled levels lie up to about 0.3 eV above the valence band.", "A learned potential (PET-OMat) gave DFT its first guess. It also pushed the atoms around this vacancy to look for other minima, and the lowest that it reached in that way led DFT to a higher form. Six further starting structures for DFT had a new bond or two between the vacancy's anions. One of those gave the lowest form. Also relaxed: the same site from a pushed guess, 0.23 eV higher (its largest move is O's 1.64 Å, its shortest new contact is O–O at 1.30 Å and its highest filled level lies about 0.9 eV above the valence band); the same site from its first guess, 0.58 eV higher (its largest move is O's 1.22 Å, its shortest new contact is O–O at 1.21 Å and its highest filled level lies about 0.5 eV above the valence band); the same site from a starting structure with bonded anions, 1.64 eV higher (its largest move is O's 1.36 Å, its shortest new contact is O–O at 1.32 Å and its highest filled level lies about 1.9 eV above the valence band).", "The remaining notes are on the crystal's structure and ground state.", "The crystal lies 13 meV per atom above another structure of this formula, one built by analogy with a form of NiV₂O₆, in space group C2/c."]}, "run_times": {"this_property": ["The learned potential PET-OMat, relaxations of a supercell with a vacancy (107 atoms, 1 defect position): 2.8 min on 16 vCPUs (Intel Xeon).", "r²SCAN relaxation in a fixed cell, 19 runs (6 k-points): from 50 s (108 atoms, 5 steps) to 4.4 min (107 atoms, spin-polarised, 13 steps) on 16 vCPUs (AMD EPYC), summing to 44 min.", "r²SCAN single point, 21 runs (107 atoms, spin-polarised): from 39 s to 2.3 min (both of those: 6 k-points) on 16 vCPUs, summing to 25 min.", "r²SCAN single point, 2 runs (9 atoms): 9 s (72 k-points) and 9 s (180 k-points) on 4 vCPUs (AMD EPYC).", "Together these used 19 vCPU-hours.", "Its runs, timed or not, include those on the perfect crystal, but not any shared ones behind its element's energy."]}}